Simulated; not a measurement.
{"formula": "Nb6VCu", "space_group": "I4/mmm", "property": "magnetic ground state among collinear orders", "method": {"name": "r²SCAN", "program": "dft", "known_error": "On metals of V to Ni other than oxides and halides in our tests, it told rightly whether a magnet has a net moment or is an antiferromagnet in 82 of 96, made strong magnets' net moments 14% too large on average, and gave moments to 13 of 22 that have no magnetic order. Its competing phases and elements may have used any of our builds. Put on one zero, their energies agreed within 0.13 meV per atom in nine of ten, but about one magnetic run in fifty ended in another state."}, "notes": ["The moments are spins alone, and a site's is that within a sphere whose radius is about 0.4 of its atom's shortest bond.", "Plain r²SCAN's moments in the antiferromagnetic metals that we tested were about right where the measured ones are large, but 1 to 2 μB too high where those are about 2 μB or less. Plain r²SCAN also gives moments, small or large, to many metals that have no magnetic order."], "caution": "Some of these results are doubtful; see the notes after them.", "values": {"magnetic_order": "antiferromagnetic", "kind_of_order_is_decided_in_this_method": true, "net_moment_μB_per_formula_unit": 0.0, "site_moments_μB": {"V": [1.11, -1.11]}, "list_of_orders": [{"order": "the ground state's order (spins opposed in all of the V–V pairs at 4.64 Å and half at 7.08 Å)", "energy_meV_per_magnetic_atom": -14.5}, {"order": "parallel spins", "energy_meV_per_magnetic_atom": 0}, {"order": "spins opposed in none of the V–V pairs at 4.64 Å and all at 7.08 Å", "energy_meV_per_magnetic_atom": 21}, {"order": "spins opposed in half of the V–V pairs at 4.64 Å and half at 7.08 Å", "energy_meV_per_magnetic_atom": 25}]}, "structure": {"cell": {"a": 4.628, "c": 12.581}, "sites": [["Nb", "4e", 0, 0, 0.2446], ["Nb", "8g", 0, 0.5, 0.1205], ["V", "2a", 0, 0, 0], ["Cu", "2b", 0, 0, 0.5]], "relaxed_in": "r²SCAN", "starting_structure": "a calculated one from the Alexandria database"}, "ground_state": {"method": "r²SCAN", "program": "dft", "energy_above_hull_meV_per_atom": 99}, "notes_on_the_results": {"notes": ["By their coarse meshes of k-points, the list's energies can be several meV off.", "Spins are opposed in all of the V–V pairs at 4.63 Å and in none at 6.55 Å. The spins form alternating (110) layers, 3.3 Å apart.", "This is the lowest state found from five collinear starts. The list's distances and energies, per V, are from rougher runs with fewer k-points, on the structure relaxed from parallel spins. With the two compared states relaxed and with the full k-points, this state lies 16.1 meV per V below parallel spins. The list leaves out the state without moments, which lies at +43."]}}